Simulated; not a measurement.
{"formula": "Rb6Te2O9", "space_group": "C2/c", "property": "orbital make-up of the electronic states", "method": {"name": "r²SCAN, with Löwdin's projections of the states", "program": "our DFT code", "known_error": "In our tests on 61 crystals, our DFT code and VASP agreed within 0.05 eV on a centre and 1 point on a share nine times in ten, but another choice of orbitals often changes a share by 10 to 60% of itself, and typically moves a centre by 0.1 eV, or by 0.3 for an early metal's d and 0.7 for a metal's p."}, "notes": ["Our DFT code projects the states on free atoms' orbitals, made orthogonal by Löwdin's method, and our own script averages over energy, so counts and shares are approximate.", "A shell's centre is the mean energy of the middle 80% of its filled states, over all its element's atoms, and its marks are the means around their 10% and 90% points. Its count includes its share of the bonds, so a formally empty shell has one too.", "What a shell has below the lowest energy that is counted, as in the 2s bands of N, O and F, is left out, so its count can be short.", "Energies are from the valence-band top, and states are counted down to −12 eV, or −17 for Rb 4p and Te 5s. A shell may have gaps between its marks, so its centre is a mean and needn't be a level. Weight in a distant band can pull a mark far out, and the centre too.", "The shares of the highest filled and the lowest empty state are means over any states that are degenerate with them. Those within 0.3 eV can differ, since a flatter band nearby can outweigh that state.", "These states are calculated without spin–orbit coupling, which would split Rb 4p and Te 5p.", "The remaining notes are on the crystal's structure and ground state.", "The gap in r²SCAN is typically 20 to 30% too narrow, by our tests."], "caution": "Some of these results are doubtful; see the notes after them.", "values": {"filled_shells": {"Rb 4p": {"electrons_per_atom": 6.0, "centre_eV": -10.01, "lower_mark_eV": -10.5, "upper_mark_eV": -9.5}, "Te 5s": {"electrons_per_atom": 0.7, "centre_eV": -9.1, "lower_mark_eV": -10.5, "upper_mark_eV": -8.2}, "Te 5p": {"electrons_per_atom": 1.4, "centre_eV": -5.07, "lower_mark_eV": -5.8, "upper_mark_eV": -4.0}, "O 2p": {"electrons_per_atom": 5.1, "centre_eV": -2.52, "lower_mark_eV": -5.7, "upper_mark_eV": -0.5}}, "shares_within_0.3_eV_of_the_valence_band_top_percent": {"O 2p": 97, "the rest": 3}, "shares_within_0.3_eV_of_the_conduction_band_bottom_percent": {"O 2p": 38, "Te 5s": 22, "the rest": 40}, "shares_of_the_highest_filled_state_percent": {"O 2p": 97, "the rest": 3}, "shares_of_the_lowest_empty_state_percent": {"O 2p": 32, "Te 5s": 19, "the rest": 48}}, "structure": {"cell": {"a": 12.056, "b": 12.694, "c": 11.035, "beta": 123.1}, "sites": [["Rb", "8f", 0.1275, 0.1502, 0.4752], ["Rb", "8f", 0.132, 0.3975, 0.0291], ["Rb", "8f", 0.2201, 0.3614, 0.7619], ["Te", "4e", 0, 0.3759, 0.25], ["Te", "4e", 0, 0.8965, 0.25], ["O", "4e", 0, 0.5247, 0.25], ["O", "8f", 0.0998, 0.3786, 0.4584], ["O", "8f", 0.1024, 0.0191, 0.7154], ["O", "8f", 0.1059, 0.1858, 0.9078], ["O", "8f", 0.132, 0.2926, 0.256]], "relaxed_in": "r²SCAN", "starting_structure": "a calculated one from the Materials Project"}, "ground_state": {"method": "r²SCAN", "program": "our DFT code", "energy_above_hull_meV_per_atom": 0, "magnetic_order": "none"}, "notes_on_the_results": {"notes": ["The highest energy at which Rb 4p holds most of the states is −9.34 eV, and the next band begins 0.95 eV above that.", "The rest of the states lies in shells that aren't named, such as most elements' outer s, or in no orbital, as between the atoms. At the conduction-band bottom it is so large that the named shells are a poor description. Most metals' empty p shells aren't projected on, so their neighbours' counts and shares take in part of that weight."]}, "run_times": {"this_property": ["Our DFT code, r²SCAN single point with density of states (34 atoms, 48 k-points, 294-point k-mesh for the density of states): 1.8 min on 16 vCPUs (AMD EPYC)."]}}